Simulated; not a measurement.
{"formula": "Rb3Y2UTe6", "space_group": "C2/m", "property": "refractive index and optical absorption", "method": {"name": "r²SCAN+rVV10 by independent particles, moved to HSE06's gap, without excitons, local fields, phonons or spin–orbit coupling", "program": "dft", "known_error": "In our test on PbTe, whose gap spin–orbit coupling nearly closes, this method falsely made it a solar cell of 28% efficiency."}, "notes": ["Spin–orbit coupling, which is left out, splits a partly filled f shell, and may change the gap and this spectrum markedly.", "The onsets share the error of HSE06's gap. We have no test on such magnets, and in our tests on four magnetic dioxides of actinides HSE06 missed the measured gap by 0.3 eV on average.", "Coordinates of k are in the reciprocal axes of the conventional cell.", "The remaining notes are on the crystal's structure and ground state.", "A partly filled 5f shell has several states in r²SCAN, and a calculation can end in one that is up to 0.1 eV per atom above the lowest, with another gap and another ranking of the magnetic orders.", "The ground state's moments on uranium are the spins alone, without the orbital moments that spin–orbit coupling brings. The real moments on uranium, and their order, may be quite different, or they may vanish.", "The ground state's two gaps alone don't show whether spin–orbit coupling has inverted the bands.", "With spin–orbit coupling a gap in r²SCAN+rVV10 is usually too narrow, unless the bands are inverted, so it needn't be nearer the real one than the gap without.", "r²SCAN+rVV10 can choose the wrong magnetic order, or give one to a crystal that really has none."], "caution": "Some of these results are doubtful; see the notes after them.", "values": {"refractive_index_at_long_wavelengths": 2.42, "electronic_permittivity": 5.84, "refractive_index_at_589_nm": 2.37, "birefringence_at_long_wavelengths": 0.191, "birefringence_at_589_nm": 0.003, "abbe_number": null, "onset_of_direct_absorption_at_1_per_μm_eV": 1.44, "onset_above_band_gap_eV": 0.06, "onset_of_direct_absorption_at_10_per_μm_eV": 3.54, "direct_absorption_at_589_nm_per_μm": 2.8, "efficiency_of_an_ideal_solar_cell_0.5_μm_thick_by_direct_absorption_percent": 27.4}, "structure": {"cell": {"a": 7.857, "b": 13.607, "c": 8.835, "beta": 107.25}, "sites": [["Rb", "2a", 0, 0, 0], ["Rb", "4g", 0, 0.3355, 0], ["Y", "4h", 0, 0.1669, 0.5], ["U", "2d", 0, 0.5, 0.5], ["Te", "4i", 0.2272, 0, 0.7033], ["Te", "8j", 0.2384, 0.3298, 0.7042]], "relaxed_in": "r²SCAN+rVV10", "starting_structure": "a calculated one from the Alexandria database"}, "ground_state": {"method": "r²SCAN+rVV10", "program": "dft", "energy_above_hull_meV_per_atom": 2, "magnetic_order": "ferromagnetic", "kind_of_order_is_decided_in_this_method": false}, "notes_on_the_results": {"notes": ["Spin–orbit coupling takes much of r²SCAN+rVV10's gap, so this spectrum, which lacks it, may be far from the real one.", "Every transition is moved up by 0.97 eV, which makes the least direct gap 1.44 eV, as in HSE06. The band gap in HSE06 is 1.38 eV, and without phonons nothing is absorbed between the two.", "The transition across r²SCAN+rVV10's least direct gap, at the zone-boundary point k = (0, 1, 0), is weak: its Kane energy 2|p|²/m is 0.19 eV, as a mean over polarisations. That is summed over the 2 transitions within about 0.03 eV of the lowest. The first transition at that point whose mean Kane energy is 1 eV or more lies 2.00 eV higher.", "The polarisations' onsets lie close together: their spread, from where one reaches 1 per μm to where all do, is 0.04 eV.", "Up to 8 eV, the mean ε₂, smoothed by 0.1 eV, has peaks of 1.7 at 1.7 eV, 0.50 at 2.5 eV, 9.3 at 3.9 eV and 7.7 at 6.0 eV.", "Light of 589 nm lies above the direct gap, so the index there is the real part of a complex one, which we haven't tested and which can change fast with the wavelength. The mean index rises by 0.1378 from 656 to 486 nm, for an Abbe number of 10.0, which doesn't count, since the crystal absorbs at or near those wavelengths.", "Sunlight (AM1.5G) offers 33.6 mA/cm² above the band gap of 1.38 eV, of which a film 500 nm thick on a mirror, with no reflection at its front, absorbs 27.6 by direct transitions. With only the radiative loss of a perfect absorber with that gap, a film's efficiency would be 27.4%. That is as uncertain as the absorption near the edge.", "The shift exceeds the gap that it corrects, so the strength of the absorption near the edge is uncertain. Where that absorption is strong, the index is uncertain too, even at long wavelengths. In a magnet one shift for all transitions is crude, and those within an ion's own shell, which colour many such crystals, are missing. With uranium, spin–orbit coupling could lower the edge by anything from almost nothing to about 1.2 eV, and no value from this spectrum is corrected for that. If p, d or f levels of uranium and Te form a band edge, spin–orbit coupling mixes them, which can brighten a weak or forbidden transition, though not one that parity forbids. r²SCAN+rVV10 misplaces the f levels of uranium, so the transitions from or to them are unreliable.", "The remaining notes are on the crystal's structure and ground state.", "The magnetic order is undecided, since the lowest states are too close to rank with confidence. The spins lie 7.9 Å or more apart and hardly couple, so they would be paramagnetic at all but the lowest temperatures.", "The gap depends on the order: in r²SCAN+rVV10 and on the same k-points, another state, with opposed spins and no net moment, has a gap that is 0.09 eV wider.", "In r²SCAN+rVV10, a gap as narrow as this crystal's is often half the real one, or less."]}, "run_times": {"this_property": ["HSE06 single point with band energies (12 atoms, 3×3×3 k-mesh, bands at 7 k-points, spin-polarised): 20 min on 16 vCPUs (Intel Xeon).", "HSE06 single point with band energies (12 atoms, 3×3×3 k-mesh, bands at 7 k-points, spin-polarised): 7.6 min on 32 vCPUs (Intel Xeon).", "PBEsol+U single point, 2 runs (12 atoms, 8 k-points, spin-polarised): 38 to 89 s each on 4 vCPUs (Intel Xeon).", "PBEsol+U search for the lowest filling of the orbitals (12 atoms, 8 k-points, spin-polarised, light settings): 8.2 min on 4 vCPUs (Intel Xeon).", "r²SCAN+rVV10 single point with independent-particle optics, 2 runs (12 atoms, 128 k-points, spin-polarised): 2.5 min (1 k-point for the optics, 39 empty bands) and 19 min (98 empty bands, k·p interpolation between the k-points) on 16 vCPUs (Intel Xeon).", "Together these used 16 vCPU-hours."]}}